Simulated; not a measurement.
{"formula": "CePt2", "space_group": "Fd-3m", "property": "relaxed structure and ground state", "method": {"name": "r²SCANh", "program": "dft", "in_general": "The crystal is relaxed with density functional theory in a plane-wave PAW code, using r²SCANh, a hybrid of r²SCAN with a tenth of exact exchange, with spin. DFT starts from a learned potential's guess (PET-MAD or PET-OMat) where that lies near the starting structure, and from the starting structure too where the guess goes far. A few collinear magnetic orders are tried wherever a moment survives, and the relaxation keeps the starting symmetry unless such an order lowers it. All this is at 0 K, for perfectly ordered crystals, without zero-point energy, spin–orbit coupling, a Hubbard U or long-range dispersion forces. Here r²SCAN relaxes each crystal first and searches its magnetic orders. r²SCANh then relaxes it again on a coarser k-mesh, and its energy is corrected to the usual mesh by the change that r²SCAN shows between the two. That leaves an error of about 2 meV per atom in an insulator, and up to 20 in a metal. Where both functionals give a crystal no moments and a gap of over 0.15 eV, and r²SCAN shows that the coarser mesh displaces its structure, that is corrected in the same way.", "caveats": ["Elemental Ce has several states of the f electrons in r²SCANh, and we haven't checked that the lowest is found. So a formation energy is less sure than usual."]}, "notes": ["Ce's 4f electrons are in the valence. Functionals often place such levels poorly, and we haven't tested r²SCANh on them.", "r²SCANh began from r²SCAN's result, and ran on a coarser k-mesh. Its energy is corrected to the usual mesh by the change that r²SCAN shows between the two, which in a metal leaves it uncertain by 5 to 20 meV per atom.", "Elemental Ce has several states of the f electrons in r²SCANh, and we haven't checked that the lowest is found. So a formation energy is less sure than usual."], "structure": {"origin_choice": 2, "cell": {"a": 7.761}, "sites": [["Ce", "8a", 0.125, 0.125, 0.125], ["Pt", "16d", 0.5, 0.5, 0.5]], "relaxed_in": "r²SCANh", "starting_structure": "a calculated one from the Materials Project", "before_relaxation": {"space_group": "Fd-3m", "origin_choice": 2, "cell": {"a": 7.762}, "sites": [["Ce", "8a", 0.125, 0.125, 0.125], ["Pt", "16d", 0.5, 0.5, 0.5]]}}, "values": {"volume_Å3_per_atom": 19.48, "density_g_per_cm3": 15.07, "formation_energy_eV_per_atom": -1.28, "band_gap_eV": 0.0, "magnetic_order": "antiferromagnetic", "net_spin_moment_μB_per_formula_unit": 0.0, "largest_atomic_spin_moment_μB": 1.01}, "notes_on_the_results": {"notes": ["Relaxed CePt₂: space group Fd-3m, 6 atoms in the primitive cell, 19.48 Å³ per atom, 15.07 g/cm³", "Neighbours: Ce has 12 Pt at 3.22 Å and 4 Ce at 3.36 Å. Pt has 6 Pt at 2.74 Å and 6 Ce at 3.22 Å [icosahedron].", "Formation energy: −1.280 eV per atom, from double hcp Ce (space group P6_3/mmc, ferrimagnetic in the lowest state that our search found in r²SCANh; r²SCANh puts this form 228 meV per atom lower than fcc Ce) and fcc Pt (space group Fm-3m, ferromagnetic in the lowest state that our search found in r²SCANh, unlike the real metal).", "Magnetism: antiferromagnetic, with no net moment. Spins are opposed in 1/4 of the Ce–Ce pairs at 3.36 Å. The spins form (111) layers 1.1 to 3.4 Å apart, two up and two down. The moments within atomic spheres, whose radii are about 0.4 of each atom's shortest bond and so grow with it, are Ce ±1.01 μB. r²SCAN searched the magnetic orders from seven collinear starts, and its best with opposed spins was then relaxed in r²SCANh, as were parallel spins. In r²SCANh it lies 72 meV per Ce below them, give or take 60 on these k-meshes. In r²SCAN itself, the best order with opposed spins lies 8.2 meV per Ce above parallel spins.", "r²SCAN had relaxed the crystal to 19.48 Å³ per atom.", "Band gap (r²SCANh): none, so it is a metal."]}, "run_times": {"this_calculation": ["r²SCAN single point, 11 runs: from 8 s (6 atoms, 7×7×7 k-mesh, light settings) to 67 s (6 atoms, 7×7×7 k-mesh, spin-polarised, light settings) on 4 vCPUs (AMD EPYC), summing to 7.5 min.", "r²SCAN single point, 7 runs (spin-polarised): from 20 s (12 atoms, 256 k-points, light settings) to 7.2 min (24 atoms, 108 k-points, light settings) on 16 vCPUs (AMD EPYC), summing to 17 min.", "r²SCAN relaxation (6 atoms, 7×7×7 k-mesh, spin-polarised, 5 steps): 77 s on 4 vCPUs (AMD EPYC).", "r²SCAN relaxation (12 atoms, 512 k-points, spin-polarised, 6 steps): 5.5 min on 16 vCPUs (AMD EPYC).", "r²SCANh single point, 4 runs (spin-polarised): from 52 s (6 atoms, 128 k-points) to 3.5 min (12 atoms, 64 k-points) on 16 vCPUs, summing to 6.4 min.", "PBEsol+U single point, 4 runs (spin-polarised): from 4 s (6 atoms, 3×3×3 k-mesh) to 2.2 min (12 atoms, 16 k-points) on 4 vCPUs (AMD EPYC), summing to 2.7 min.", "PBEsol+U search for the lowest filling of the orbitals, 2 runs (spin-polarised, light settings): 7 s (6 atoms, 3×3×3 k-mesh) and 51 s (12 atoms, 16 k-points) on 4 vCPUs (AMD EPYC).", "r²SCANh single point, with its SCF unconverged, 2 runs (12 atoms, 64 k-points, spin-polarised): 2.2 to 2.9 min each on 16 vCPUs.", "PBEsol+U single point, with its SCF unconverged (12 atoms, 16 k-points, spin-polarised): 37 s on 4 vCPUs (AMD EPYC).", "r²SCANh relaxation, 2 runs (spin-polarised, 2 steps): 46 s (6 atoms, 128 k-points) and 5.0 min (12 atoms, 64 k-points) on 16 vCPUs.", "Together these used 11 vCPU-hours."]}}